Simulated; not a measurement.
{"formula": "Sr2PtGa3", "space_group": "P-6m2", "property": "plasma frequency and Fermi velocity", "method": {"name": "r²SCAN", "program": "The DFT code and BoltzTraP2 26.3.1", "known_error": "In our tests on 28 metals, its plasma frequencies missed the measured ones by 13% in the median and were mostly too high, most of all in the magnets Fe and FeSn, at 1.7 and 2.6 times the measured."}, "notes": ["BoltzTraP2 interpolated the bands from 1859 irreducible k-points. The sums over the Fermi surface are at 300 K, without spin–orbit coupling. The plasma frequency is Drude's, unscreened. All electrons are taken to have one mean free path λ, which isn't calculated. Correlations that make electrons heavier are left out."], "values": {"plasma_frequency_eV": 4.7, "rms_fermi_velocity_1e5_m_per_s": 6.04, "resistivity_times_mean_free_path_1e-16_ohm_m2": 14.7, "lowest_plasma_frequency_eV": 2.44, "highest_plasma_frequency_eV": 5.49, "resistivity_times_mean_free_path_along_best_axis_1e-16_ohm_m2": 11.3, "resistivity_times_mean_free_path_along_worst_axis_1e-16_ohm_m2": 35.7}, "structure": {"cell": {"a": 4.308, "c": 9.36}, "sites": [["Sr", "2g", 0, 0, 0.2426], ["Pt", "1c", "1/3", "2/3", 0], ["Ga", "1d", "1/3", "2/3", 0.5], ["Ga", "1e", "2/3", "1/3", 0], ["Ga", "1f", "2/3", "1/3", 0.5]], "relaxed_in": "r²SCAN", "starting_structure": "a calculated one, made by putting other elements into a structure from the Materials Project or the Crystallography Open Database and relaxing it with the learned potential PET-OMat"}, "ground_state": {"method": "r²SCAN", "program": "dft", "energy_above_hull_meV_per_atom": 21, "magnetic_order": "none"}, "notes_on_the_results": {"notes": ["The plasma frequency is 5.49 eV in the ab plane and 2.44 along c, with a root mean square of 4.70. On their own k-mesh, these sums have 0.58 states per eV and atom at the Fermi level.", "The resistivity times λ is 11.3 × 10⁻¹⁶ Ω m² in the ab plane and 35.7 along c, with a harmonic mean of 14.7."]}, "run_times": {"this_property": ["r²SCAN single point with band energies, 2 runs (6 atoms, 405 k-points): 25 s (bands at 48 k-points) and 34 s (bands at 108 k-points) on 4 vCPUs (AMD EPYC).", "r²SCAN single point with band energies, 7 runs (6 atoms, 405 k-points): from 11 s (bands at 288 k-points) to 37 s (bands at 1,859 k-points) on 16 vCPUs (AMD EPYC), summing to 2.1 min.", "BoltzTraP2, band interpolation and Boltzmann transport, 5 runs (6 atoms, 5 bands): from 7 s (288 irreducible k-points) to 39 s (1,859 irreducible k-points) on 4 vCPUs (AMD EPYC), summing to 76 s.", "Together these used 42 vCPU-minutes."]}}